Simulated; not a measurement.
{"formula": "K2OsO2Br4", "space_group": "I4/mmm", "property": "spin–orbit splittings at the band edges", "method": {"name": "r²SCAN with spin–orbit coupling", "program": "dft", "known_error": "In our tests on 11 semiconductors with no atom heavier than tellurium, r²SCAN's split-off energies were typically 5% under the measured ones (in Carrier and Wei, arXiv:cond-mat/0403409), while its gaps are usually too narrow, and its spin splittings have had only one test against measurement (Sakano et al., arXiv:1205.3005)."}, "notes": ["The bands, and so the gap, were made self-consistent with spin–orbit coupling, with no atom moved.", "The crystal has an inversion, which with time reversal keeps every level twofold, so no band's spins are split.", "Coordinates of k are in the reciprocal axes of the conventional cell.", "The remaining notes are on the crystal's structure and ground state.", "The gap in r²SCAN+rVV10 is typically 20 to 30% too narrow, by our tests."], "values": {"r²SCAN_gap_without_the_coupling_eV": 1.97, "r²SCAN_gap_with_the_coupling_eV": 1.96, "valence_top_at": "zone-boundary point k = (0.5, 0.5, 0.5)", "conduction_bottom_at": "zone-boundary point k = (0.5, 0.5, 0)", "valence_spin_splitting_meV": 0, "valence_spin_splitting_coefficient_α_eV_Å": 0, "conduction_spin_splitting_meV": 0, "conduction_spin_splitting_coefficient_α_eV_Å": 0}, "structure": {"cell": {"a": 7.365, "c": 8.572}, "sites": [["K", "4d", 0, 0.5, 0.25], ["Os", "2a", 0, 0, 0], ["O", "4e", 0, 0, 0.2022], ["Br", "8h", 0.2455, 0.2455, 0]], "relaxed_in": "r²SCAN+rVV10", "starting_structure": "a calculated one, made by putting other elements into a structure from the Materials Project or the Crystallography Open Database and relaxing it with the learned potential PET-OMat"}, "ground_state": {"method": "r²SCAN+rVV10", "program": "dft", "energy_above_hull_meV_per_atom": 35, "magnetic_order": "none"}, "notes_on_the_results": {"notes": ["Without the coupling, neither edge is a threefold level that lies clear of the other bands, so no split-off energy is given."]}, "run_times": {"this_property": ["r²SCAN single point, 2 runs (9 atoms): 9 s (45 k-points) and 11 s (192 k-points) on 4 vCPUs (Intel Xeon).", "r²SCAN single point with band energies, 2 runs (9 atoms, 45 k-points): 3 s (bands at 4 k-points) and 6 s (bands at 34 k-points) on 4 vCPUs (AMD EPYC).", "r²SCAN+SOC single point with band energies (9 atoms, 45 k-points, with a search for the band edges over many further k-points): 9 s on 16 vCPUs (Intel Xeon).", "Together these used 4.3 vCPU-minutes."]}}